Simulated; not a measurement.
{"series": "Exchange of Me in AuMe3(PMe3) with a co-reactant, in the gas", "what_changes": "the co-reactant", "about": "These values are gathered from the members' own records, and the series may have further members that aren't given here. A pair of members is compared in the methods that have both. The methods disagree on it if two put it in opposite orders, each by more than any stated margin, and it's otherwise too close to tell if one is within that margin. Signs are counted likewise. A percentage is null where the mean size is within the margin. Agreement between methods doesn't show that they're right.", "quantities": [{"quantity": "the reaction's enthalpy at 298 K, in kJ/mol", "methods_and_checks": ["Single points, in Gaussian bases, on PBE0-D3(BJ) structures, with shared vibrational and spin–orbit terms. CCSD(T) is in a triple-zeta basis, with MP2's correction to quadruple zeta. A member may never have been made. The check that follows covers only the members that are marked as within it. On 30 measured exchange enthalpies (nearly all the mean, per ligand, of replacing all of a centre's halides, methyls or hydrides with HF or water), ωB97M-V is off by a mean of 5 kJ/mol (11%), and passes the marks that were set beforehand."], "members": [{"member": "HF, which leaves F on the centre and gives H–Me", "ωB97M-V": -64.8, "PBE0-D3(BJ)": -60.2, "r²SCAN-D4": -79.4, "ωB97M(2)": -62.3, "CCSD(T)": -54.1}, {"member": "NH3, which leaves NH2 on the centre and gives H–Me", "ωB97M-V": -5.3, "PBE0-D3(BJ)": -6.0, "r²SCAN-D4": -12.9, "ωB97M(2)": -7.3, "CCSD(T)": -6.9}, {"member": "H2O, which leaves OH on the centre and gives H–Me", "ωB97M-V": -29.9, "PBE0-D3(BJ)": -27.2, "r²SCAN-D4": -41.4, "ωB97M(2)": -32.3, "CCSD(T)": -28.0}], "agreement": {"margin": 4.0, "all methods": {"on_each_member's_sign": {"agree": 3, "disagree": 0}, "on_each_pair's_order": {"agree": 3, "disagree": 0}}, "PBE0-D3(BJ) against ωB97M-V": {"on_each_member's_sign": {"agree": 3, "disagree": 0}, "on_each_pair's_order": {"agree": 3, "disagree": 0}, "mean_difference": 2.2, "mean_absolute_difference_as_percent_of_the_mean_size": 8.0, "mean_absolute_difference_in_changes_between_members_as_percent_of_their_mean_size": 8.9}, "r²SCAN-D4 against ωB97M-V": {"on_each_member's_sign": {"agree": 3, "disagree": 0}, "on_each_pair's_order": {"agree": 3, "disagree": 0}, "mean_difference": -11.2, "mean_absolute_difference_as_percent_of_the_mean_size": 33.7, "mean_absolute_difference_in_changes_between_members_as_percent_of_their_mean_size": 11.8}, "ωB97M(2) against ωB97M-V": {"on_each_member's_sign": {"agree": 3, "disagree": 0}, "on_each_pair's_order": {"agree": 3, "disagree": 0}, "mean_difference": -0.633, "mean_absolute_difference_as_percent_of_the_mean_size": 6.9, "mean_absolute_difference_in_changes_between_members_as_percent_of_their_mean_size": 8.2}, "CCSD(T) against ωB97M-V": {"on_each_member's_sign": {"agree": 3, "disagree": 0}, "on_each_pair's_order": {"agree": 3, "disagree": 0}, "mean_difference": 3.67, "mean_absolute_difference_as_percent_of_the_mean_size": 14.2, "mean_absolute_difference_in_changes_between_members_as_percent_of_their_mean_size": 20.7}}}, {"quantity": "the saddle point's enthalpy over the separate reactants at 298 K, in kJ/mol", "methods_and_checks": ["Single points, in Gaussian bases, on PBE0-D3(BJ) structures, with shared vibrational and spin–orbit terms. CCSD(T) is in a triple-zeta basis, with MP2's correction to quadruple zeta. A member may never have been made. The check that follows covers only the members that are marked as within it. A check on 9 measured activation energies (of β-hydride elimination from alkyls of B, Al and Ga, and of the decay of SiH4, Si2H6 and GeH4) missed its marks, as only 5 gave a saddle in PBE0. With ωB97M-V added for such saddles, 9 of the same cases give one, and ωB97M-V is off by a mean of 10 kJ/mol (6.3%), and most on Si2H6, whose saddle lies under its products. Its changes between like molecules are 83% off, and too few are clear for a verdict. Any complex of the two reactants isn't calculated here. Where a Lewis acid meets a base such as NH3 or H2O, the barrier from their complex can be higher by 100 kJ/mol or more."], "members": [{"member": "HF, which leaves F on the centre and gives H–Me", "ωB97M-V": 58.2, "PBE0-D3(BJ)": 57.4, "r²SCAN-D4": 42.5, "ωB97M(2)": 63.0, "CCSD(T)": 72.4}, {"member": "NH3, which leaves NH2 on the centre and gives H–Me", "ωB97M-V": 169.7, "PBE0-D3(BJ)": 165.6, "r²SCAN-D4": 163.0, "ωB97M(2)": 173.3, "CCSD(T)": 176.6}, {"member": "H2O, which leaves OH on the centre and gives H–Me", "ωB97M-V": 132.3, "PBE0-D3(BJ)": 128.8, "r²SCAN-D4": 115.9, "ωB97M(2)": 133.7, "CCSD(T)": 139.5}], "agreement": {"margin": 4.0, "all methods": {"on_each_member's_sign": {"agree": 3, "disagree": 0}, "on_each_pair's_order": {"agree": 3, "disagree": 0}}, "PBE0-D3(BJ) against ωB97M-V": {"on_each_member's_sign": {"agree": 3, "disagree": 0}, "on_each_pair's_order": {"agree": 3, "disagree": 0}, "mean_difference": -2.8, "mean_absolute_difference_as_percent_of_the_mean_size": 2.3, "mean_absolute_difference_in_changes_between_members_as_percent_of_their_mean_size": 3.0}, "r²SCAN-D4 against ωB97M-V": {"on_each_member's_sign": {"agree": 3, "disagree": 0}, "on_each_pair's_order": {"agree": 3, "disagree": 0}, "mean_difference": -12.9, "mean_absolute_difference_as_percent_of_the_mean_size": 10.8, "mean_absolute_difference_in_changes_between_members_as_percent_of_their_mean_size": 8.7}, "ωB97M(2) against ωB97M-V": {"on_each_member's_sign": {"agree": 3, "disagree": 0}, "on_each_pair's_order": {"agree": 3, "disagree": 0}, "mean_difference": 3.27, "mean_absolute_difference_as_percent_of_the_mean_size": 2.7, "mean_absolute_difference_in_changes_between_members_as_percent_of_their_mean_size": 3.0}, "CCSD(T) against ωB97M-V": {"on_each_member's_sign": {"agree": 3, "disagree": 0}, "on_each_pair's_order": {"agree": 3, "disagree": 0}, "mean_difference": 9.43, "mean_absolute_difference_as_percent_of_the_mean_size": 7.9, "mean_absolute_difference_in_changes_between_members_as_percent_of_their_mean_size": 6.5}}}]}